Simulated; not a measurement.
{"formula": "Ba2UO2(PO4)2", "space_group": "C2/m", "property": "phonon spectrum", "method": {"name": "harmonic phonons by finite displacements in r²SCAN", "program": "Our DFT code for the forces and phonopy 4.13 for the interpolation, with our own scripts for the force constants and sums", "known_error": "In our tests of r²SCAN, 11 of 136 crystals with a measured structure had an imaginary mode, and in 7 crystals whose lowest mode was at 20i to 73i cm⁻¹, VASP's lay within 9 cm⁻¹ of it."}, "notes": ["The force constants are from frozen waves at 6 distinct wavevectors, on a superlattice that is at least 10 Å across.", "The LO–TO splitting is from Born charges and ε∞ found by perturbation theory in our DFT code with r²SCAN.", "The optical frequencies at Γ are without the shift of the longitudinal modes.", "The zone's boundary is listed only where a wave doubles the cell.", "The dispersion's lines are in the reciprocal axes of the conventional cell, and run from Γ up to the wave that doubles the primitive cell. A point with * is interpolated, which is least sure for the lowest branches, and can make a real mode imaginary. At ζ = 0 the longitudinal modes have their shift for that direction.", "A negative frequency is an imaginary one.", "Wavevectors q are in the reciprocal axes of the conventional cell.", "The vibrations are calculated without spin–orbit coupling, which can shift them with such heavy atoms.", "The remaining notes are on the crystal's structure and ground state.", "A real form can lie above another if it is made at high pressure or temperature. DFT can also misrank two forms, as r²SCAN puts rutile above anatase, and hcp Co above bcc.", "Where empty 5f levels set the gap, that in r²SCAN can be far narrower than a hybrid functional's, and we haven't tested it against measurement.", "With spin–orbit coupling a gap in r²SCAN is usually too narrow, so it needn't be nearer the real one than the gap without."], "caution": "Some of these results are doubtful; see the notes after them.", "values": {"has_imaginary_modes": true, "most_imaginary_frequency_cm-1": -17, "most_imaginary_at": "q = (1, 0, 0)", "highest_frequency_cm-1": 1164, "optical_frequencies_at_gamma_cm-1": [48, 57, 76, 79, 83, 96, 100, 104, 121, 134, 153, 153, 168, 170, 198, 206, 217, 217, 236, 249, 269, 282, 416, 421, 430, 435, 530, 551, 555, 556, 593, 606, 817, 892, 894, 896, 929, 944, 1046, 1076, 1116, 1132], "highest_longitudinal_frequency_at_gamma_cm-1": 1164, "frequencies_at_zone_boundary_cm-1": {"q = (1, 0, 0)": [-17, 40, 42, 56, 62, 66, 81, 84, 100, 122, 122, 124, 141, 142, 156, 162, 177, 188, 210, 226, 233, 233, 236, 287, 297, 419, 422, 424, 431, 546, 550, 556, 556, 604, 606, 822, 889, 894, 903, 930, 945, 1054, 1068, 1146, 1154], "q = (1, 0, 1/2)": [15, 18, 49, 51, 68, 70, 87, 96, 107, 118, 118, 128, 145, 156, 160, 172, 172, 199, 204, 208, 234, 238, 240, 282, 285, 410, 413, 421, 430, 532, 553, 553, 566, 602, 612, 821, 889, 902, 906, 930, 946, 1059, 1064, 1145, 1152], "q = (0, 0, 1/2)": [24, 39, 50, 60, 60, 64, 70, 81, 105, 105, 116, 128, 146, 147, 156, 176, 179, 189, 221, 223, 230, 240, 245, 278, 281, 413, 421, 423, 429, 544, 552, 554, 558, 595, 614, 812, 894, 896, 902, 945, 946, 1080, 1096, 1120, 1130], "q = (1/2, 1/2, 1/2)": [34, 57, 61, 61, 73, 75, 90, 96, 104, 139, 142, 146, 150, 154, 161, 164, 173, 192, 206, 212, 233, 240, 263, 264, 280, 402, 409, 427, 465, 532, 548, 560, 560, 601, 602, 807, 906, 922, 923, 924, 1007, 1043, 1061, 1125, 1131], "q = (1/2, 1/2, 0)": [46, 49, 52, 61, 68, 71, 79, 81, 99, 130, 147, 150, 153, 158, 158, 165, 167, 187, 208, 214, 230, 237, 257, 264, 283, 410, 423, 432, 470, 531, 546, 563, 563, 593, 595, 817, 893, 919, 921, 928, 1012, 1042, 1051, 1125, 1131]}, "dispersion_cm-1": {"(ζ, 0, 0)": {"ζ = 0": [0, 0, 0, 48, 57, 76, 79, 83, 96, 104, 109, 121, 134, 153, 154, 168, 186, 198, 206, 217, 235, 236, 249, 282, 301, 416, 421, 430, 436, 547, 551, 555, 556, 604, 606, 817, 894, 896, 896, 932, 944, 1046, 1076, 1132, 1165], "ζ = 1/2*": [11, 27, 44, 51, 54, 66, 82, 82, 98, 112, 113, 123, 141, 147, 154, 165, 182, 191, 214, 217, 233, 236, 242, 285, 299, 417, 420, 430, 431, 547, 550, 556, 556, 604, 606, 820, 891, 895, 900, 932, 944, 1049, 1073, 1138, 1161], "ζ = 1": [-17, 40, 42, 56, 62, 66, 81, 84, 100, 122, 122, 124, 141, 142, 156, 162, 177, 188, 210, 226, 233, 233, 236, 287, 297, 419, 422, 424, 431, 546, 550, 556, 556, 604, 606, 822, 889, 894, 903, 930, 945, 1054, 1068, 1146, 1154]}, "(0, ζ, 0)": {"ζ = 0": [0, 0, 0, 48, 73, 76, 79, 83, 96, 100, 108, 133, 134, 153, 153, 168, 170, 198, 217, 217, 233, 236, 249, 269, 323, 416, 430, 435, 435, 530, 555, 556, 559, 593, 606, 817, 892, 894, 929, 944, 1002, 1046, 1076, 1116, 1132], "ζ = 1/2*": [38, 48, 55, 57, 63, 77, 80, 86, 99, 127, 146, 148, 149, 160, 162, 168, 169, 185, 208, 214, 230, 238, 257, 264, 284, 413, 417, 435, 469, 531, 547, 563, 563, 594, 595, 817, 892, 918, 924, 924, 1014, 1042, 1052, 1123, 1132], "ζ = 1": [-17, 40, 42, 56, 62, 66, 81, 84, 100, 122, 122, 124, 141, 142, 156, 162, 177, 188, 210, 226, 233, 233, 236, 287, 297, 419, 422, 424, 431, 546, 550, 556, 556, 604, 606, 822, 889, 894, 903, 930, 945, 1054, 1068, 1146, 1154]}, "(0, 0, ζ)": {"ζ = 0": [0, 0, 0, 48, 57, 78, 79, 83, 96, 100, 104, 121, 134, 153, 168, 170, 189, 198, 206, 217, 236, 237, 249, 278, 282, 416, 421, 430, 438, 544, 551, 555, 556, 598, 606, 817, 894, 896, 896, 944, 945, 1076, 1099, 1119, 1132], "ζ = 1/4*": [17, 23, 41, 48, 58, 76, 77, 81, 97, 104, 110, 123, 135, 151, 166, 172, 185, 192, 215, 219, 233, 239, 247, 278, 282, 414, 421, 429, 431, 544, 551, 555, 557, 596, 611, 815, 894, 896, 899, 944, 946, 1078, 1098, 1120, 1131], "ζ = 1/2": [24, 39, 50, 60, 60, 64, 70, 81, 105, 105, 116, 128, 146, 147, 156, 176, 179, 189, 221, 223, 230, 240, 245, 278, 281, 413, 421, 423, 429, 544, 552, 554, 558, 595, 614, 812, 894, 896, 902, 945, 946, 1080, 1096, 1120, 1130]}}, "density_of_states": {"bin_width_cm-1": 100, "percent_of_modes": [18, 21, 16, 0, 9, 11, 2, 0, 4, 9, 5, 4], "percent_imaginary": 0.1}, "mean_frequency_cm-1": null, "zero_point_energy_meV_per_atom": null, "vibrational_entropy_J_per_K_mol_atoms": null, "isochoric_heat_capacity_J_per_K_mol_atoms": null}, "structure": {"cell": {"a": 12.634, "b": 5.457, "c": 7.004, "beta": 103.1}, "sites": [["Ba", "4i", 0.3382, 0, 0.2942], ["U", "2a", 0, 0, 0], ["P", "4i", 0.3518, 0, 0.7758], ["O", "4i", 0.0302, 0, 0.7625], ["O", "4i", 0.244, 0, 0.6264], ["O", "4i", 0.4486, 0, 0.6811], ["O", "8j", 0.1425, 0.2733, 0.0845]], "relaxed_in": "r²SCAN", "starting_structure": "a measured one from the Crystallography Open Database"}, "ground_state": {"method": "r²SCAN", "program": "our DFT code", "energy_above_hull_meV_per_atom": 6, "magnetic_order": "none"}, "notes_on_the_results": {"notes": ["There are imaginary modes at 1 of the 6 wavevectors that were calculated. The lowest calculated mode is 17i cm⁻¹ at the zone-boundary point q = (1, 0, 0). It has 64% of its kinetic energy on Ba and 34% on O, and moves the atoms mostly along b. O moves furthest. So the crystal would probably distort at 0 K, unless zero-point motion prevents it. Heat can make such a structure stable, which harmonic phonons can't show.", "The sums over the modes don't count as values, since they need every mode to be real. With every imaginary mode taken as a real one of the same size, the sums over the zone give a mean frequency of 414 cm⁻¹, a zero-point energy of 77.0 meV per atom, and at 298 K an entropy of 23.4 and a heat capacity of 17.7 J/(K·mol of atoms). The lowest gap in the spectrum runs from 323 to 402 cm⁻¹.", "The remaining notes are on the crystal's structure and ground state.", "The crystal lies 6 meV per atom above another structure of this formula, a measured one (COD 4340351) in space group P-1."]}, "run_times": {"this_property": ["Our DFT code, r²SCAN single point (15 atoms, 120 k-points): 30 s on 4 vCPUs (AMD EPYC).", "Our DFT code, r²SCAN single point, 123 runs: from 10 s (15 atoms, 120 k-points) to 34 s (30 atoms, 60 k-points) on 16 vCPUs (AMD EPYC), summing to 43 min.", "Our DFT code, r²SCAN DFPT permittivity and Born charges with their ground state (15 atoms, 72 k-points, 288-point k-mesh for the field's response in a reduced basis, 480-point k-mesh for the sum of the electric susceptibility): 3.6 min on 16 vCPUs (AMD EPYC).", "phonopy, phonon spectrum and thermal properties from given force constants (15 atoms): 6 s on 4 vCPUs (AMD EPYC).", "phonopy, phonon density of states from given force constants (15 atoms): 3 s on 4 vCPUs (AMD EPYC).", "phonopy, phonon dispersion from given force constants (15 atoms): 2 s on 4 vCPUs (AMD EPYC).", "Together these used 13 vCPU-hours."]}}